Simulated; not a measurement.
{"material": "amorphous Zr₁O₁.₇₁N₀.₁₉ on GaAs", "family": "amorphous insulators on silicon, germanium and other cubic channels", "design": {"channel": "GaAs", "host": "Zr", "guest": null, "share": 0.5, "nitrogen": 0.1}, "what": "one periodic stack of amorphous Zr₁O₁.₇₁N₀.₁₉ and GaAs(001), with two interfaces", "formula": "Ga48Zr44As40N10O85", "method": "A stack is periodic, with two abrupt interfaces on GaAs(001), and has no native oxide, interlayer, hydrogen or fixed charge. Both of the channel's faces end in Ga. The insulator has just enough extra anions to take the electrons of the faces' cut bonds. The insulator was melted and quenched between the faces by the learned potential PET-MAD, with every mass set to 25 u, under restraints that keep the channel whole, its back bonds free of anions, the anions apart and the film unpolarised. Then r²SCAN relaxed it for up to about eight steps at one k-point, with the channel's inner planes held, and lined up the two sides by the potentials at their atoms. The insulator's edges are medians over 6 cells of the glass alone, which PET-MAD quenched and r²SCAN relaxed. They are from PBE0 with 1/ε∞ of exact exchange, in one snapshot of PET-MAD's zero-point and 300 K vibrations. The channel's edges are HSE06's at r²SCAN's lattice, with the valence edge raised as spin–orbit coupling raises r²SCAN's. The code is our DFT code, but for the channel's lattice and spin–orbit shift and the glass's ε∞, which are VASP's.", "check_against_measurements": {"summary": "This method failed its check, against internal photoemission from one group on 12 channels and photoemission from seven groups on silicon. Between channels, a change in the insulator's conduction edge over the channel's valence edge was 0.68 eV off (root mean square), where 0.5 was allowed and predicting no change gives 0.70. A change of insulator was 0.69 eV off for electrons, against 0.64, and 0.87 for holes, against 0.92. Without silica, both were about twice as far off as predicting no change. Against internal photoemission, the conduction edges of insulators other than silica lay 0.5 eV too low on silicon, on average, and 0.5 eV too high on germanium. Barriers for holes were 0.7 eV too high on average, and Al₂O₃'s and HfO₂'s on silicon 0.9 to 2.3 eV too high. Nine of the alloy channels weren't compared, SiGe among them. The channel's gap, which the barrier for electrons subtracts, is unchecked, as are the density, the permittivity and the bonds.", "properties": {}}, "caveats": ["The potential feels no long-range field, and it sets where the ions near the interface end up, and so the interface's dipole. Melting eight pairs again in r²SCAN moved their mean barriers by up to 0.7 eV, and the standard errors leave that out.", "A stack has a gap if r²SCAN gives it over 0.3 eV at its one k-point. The others are averaged in, and the mean is unsound if they are the majority.", "By our own rule, a cell is partly crystallised if its cations' strongest Bragg peak is over half a perfect crystal's. Glassy ones have 0.15 to 0.4 of it, and some lie between.", "The hybrid's gaps of these glasses can miss those of real films by about 2 eV either way. Silica's is 9.9 eV against a measured 8.9 (Afanas'ev and Stesmans, 2000)."], "this_stack": {"electron_barrier_ev": 1.186, "hole_barrier_ev": 2.32, "r2scan_gap_at_one_k_point_ev": 1.621}, "mean_of_all_stacks": {"electron_barrier_ev": 1.154, "hole_barrier_ev": 2.352, "percent_with_a_gap": 100.0}, "partly_crystallised": false, "strongest_bragg_peak_of_the_cations": 0.232, "mean_atom_of_the_channel_faces": {"bonds_to_insulator_anions": 2.0, "bonds_to_insulator_cations": 0.062, "bonds_along_the_face": 0.0, "share_with_under_four_bonds": 0.0}, "largest_force_left_ev_angstrom": 0.111, "quench_ps": 13.8, "structure_from_learned_potential": {"lattice_angstrom": [[11.336, 0.0, 0.0], [0.0, 11.336, 0.0], [0.0, 0.0, 30.338]], "sites_fractional": [["Ga", 0.0095, 0.0295, 0.4806], ["Ga", 0.2341, 0.2384, 0.4704], ["Ga", 0.0637, 0.5357, 0.4832], ["Ga", 0.2819, 0.7524, 0.4677], ["Ga", 0.4909, 0.9725, 0.4712], ["Ga", 0.7116, 0.1781, 0.4749], ["Ga", 0.5197, 0.5214, 0.4617], ["Ga", 0.7257, 0.7427, 0.4581], ["As", 0.1247, 0.3838, 0.4254], ["As", 0.3711, 0.1175, 0.4258], ["As", 0.1262, 0.879, 0.4308], ["As", 0.3809, 0.6252, 0.4139], ["As", 0.6289, 0.3586, 0.429], ["As", 0.8735, 0.1185, 0.4242], ["As", 0.619, 0.882, 0.4148], ["As", 0.8867, 0.6238, 0.426], ["Ga", 0.9967, 0.2532, 0.3768], ["Ga", 0.2449, 0.997, 0.3771], ["Ga", 0.0005, 0.754, 0.3776], ["Ga", 0.2489, 0.4977, 0.3732], ["Ga", 0.4974, 0.2482, 0.3773], ["Ga", 0.755, 0.0013, 0.3725], ["Ga", 0.5015, 0.7515, 0.3699], ["Ga", 0.7559, 0.4992, 0.3779], ["As", 0.125, 0.125, 0.327], ["As", 0.375, 0.375, 0.327], ["As", 0.125, 0.625, 0.327], ["As", 0.375, 0.875, 0.327], ["As", 0.625, 0.125, 0.327], ["As", 0.875, 0.375, 0.327], ["As", 0.625, 0.625, 0.327], ["As", 0.875, 0.875, 0.327], ["Ga", 0.0, 0.0, 0.2803], ["Ga", 0.25, 0.25, 0.2803], ["Ga", 0.0, 0.5, 0.2803], ["Ga", 0.25, 0.75, 0.2803], ["Ga", 0.5, 0.0, 0.2803], ["Ga", 0.75, 0.25, 0.2803], ["Ga", 0.5, 0.5, 0.2803], ["Ga", 0.75, 0.75, 0.2803], ["As", 0.125, 0.375, 0.2335], ["As", 0.375, 0.125, 0.2335], ["As", 0.125, 0.875, 0.2335], ["As", 0.375, 0.625, 0.2335], ["As", 0.625, 0.375, 0.2335], ["As", 0.875, 0.125, 0.2335], ["As", 0.625, 0.875, 0.2335], ["As", 0.875, 0.625, 0.2335], ["Ga", 0.0, 0.25, 0.1868], ["Ga", 0.25, 0.0, 0.1868], ["Ga", 0.0, 0.75, 0.1868], ["Ga", 0.25, 0.5, 0.1868], ["Ga", 0.5, 0.25, 0.1868], ["Ga", 0.75, 0.0, 0.1868], ["Ga", 0.5, 0.75, 0.1868], ["Ga", 0.75, 0.5, 0.1868], ["As", 0.125, 0.125, 0.1401], ["As", 0.375, 0.375, 0.1401], ["As", 0.125, 0.625, 0.1401], ["As", 0.375, 0.875, 0.1401], ["As", 0.625, 0.125, 0.1401], ["As", 0.875, 0.375, 0.1401], ["As", 0.625, 0.625, 0.1401], ["As", 0.875, 0.875, 0.1401], ["Ga", 0.9997, 0.0033, 0.0921], ["Ga", 0.2414, 0.2597, 0.0904], ["Ga", 0.0059, 0.4935, 0.0912], ["Ga", 0.2539, 0.7509, 0.0934], ["Ga", 0.495, 0.004, 0.093], ["Ga", 0.7429, 0.2589, 0.0923], ["Ga", 0.4974, 0.5045, 0.0902], ["Ga", 0.7494, 0.7514, 0.0951], ["As", 0.1197, 0.3729, 0.0372], ["As", 0.3673, 0.1315, 0.0447], ["As", 0.1474, 0.8931, 0.0461], ["As", 0.3668, 0.6285, 0.0414], ["As", 0.63, 0.3916, 0.0404], ["As", 0.8636, 0.1281, 0.046], ["As", 0.6292, 0.8807, 0.049], ["As", 0.8748, 0.6274, 0.0498], ["Ga", 0.9611, 0.2495, 0.9916], ["Ga", 0.2877, 0.9918, 0.989], ["Ga", 0.0183, 0.7543, 0.0146], ["Ga", 0.2188, 0.5288, 0.9879], ["Ga", 0.5012, 0.2508, 0.0022], ["Ga", 0.7117, 0.0352, 0.9999], ["Ga", 0.5042, 0.7625, 0.0022], ["Ga", 0.7981, 0.4897, 0.9926], ["O", 0.6364, 0.8514, 0.8686], ["Zr", 0.0499, 0.3226, 0.6699], ["O", 0.4502, 0.1255, 0.5908], ["Zr", 0.4865, 0.2191, 0.5394], ["N", 0.9704, 0.2915, 0.5927], ["Zr", 0.6934, 0.6814, 0.8888], ["O", 0.2722, 0.5666, 0.6731], ["Zr", 0.0042, 0.0811, 0.7202], ["O", 0.1161, 0.42, 0.5346], ["O", 0.6959, 0.1808, 0.8558], ["O", 0.4687, 0.2834, 0.8607], ["Zr", 0.8597, 0.4048, 0.8969], ["Zr", 0.8681, 0.5927, 0.6876], ["O", 0.3956, 0.9389, 0.7526], ["Zr", 0.9787, 0.8075, 0.6357], ["Zr", 0.5879, 0.2308, 0.9087], ["Zr", 0.2145, 0.8765, 0.8774], ["O", 0.9125, 0.2453, 0.7053], ["N", 0.2244, 0.2223, 0.8561], ["Zr", 0.9944, 0.4832, 0.5841], ["O", 0.8032, 0.4643, 0.5732], ["O", 0.235, 0.5917, 0.7788], ["Zr", 0.7825, 0.2752, 0.5824], ["O", 0.3517, 0.2245, 0.68], ["Zr", 0.7559, 0.9793, 0.5489], ["Zr", 0.6558, 0.7569, 0.6355], ["O", 0.9721, 0.1057, 0.9505], ["Zr", 0.5877, 0.4543, 0.614], ["Zr", 0.3243, 0.3895, 0.6617], ["O", 0.2253, 0.0158, 0.9324], ["O", 0.5754, 0.1104, 0.6907], ["O", 0.124, 0.7255, 0.8949], ["Zr", 0.4061, 0.1065, 0.7223], ["O", 0.1628, 0.5815, 0.5937], ["O", 0.3155, 0.2957, 0.5236], ["O", 0.5695, 0.8732, 0.5916], ["O", 0.5264, 0.4388, 0.7892], ["O", 0.9775, 0.5455, 0.7376], ["O", 0.014, 0.5176, 0.8912], ["N", 0.3051, 0.5222, 0.9342], ["Zr", 0.3122, 0.3551, 0.9012], ["O", 0.2847, 0.9779, 0.8283], ["Zr", 0.9007, 0.9543, 0.9209], ["N", 0.1714, 0.3887, 0.7181], ["O", 0.7107, 0.082, 0.6039], ["O", 0.6032, 0.8661, 0.6855], ["O", 0.5306, 0.6053, 0.8632], ["O", 0.2805, 0.4474, 0.8388], ["Zr", 0.2844, 0.5066, 0.5484], ["Zr", 0.3718, 0.1376, 0.8318], ["O", 0.3161, 0.2049, 0.7726], ["O", 0.189, 0.0921, 0.5925], ["Zr", 0.1517, 0.5801, 0.7217], ["O", 0.2533, 0.7764, 0.7195], ["Zr", 0.4077, 0.657, 0.9083], ["O", 0.7615, 0.5543, 0.7457], ["O", 0.8143, 0.3555, 0.8184], ["O", 0.5128, 0.0508, 0.8781], ["Zr", 0.1716, 0.3206, 0.7897], ["O", 0.443, 0.2924, 0.946], ["O", 0.3797, 0.9828, 0.6638], ["O", 0.4021, 0.4505, 0.6009], ["Zr", 0.7331, 0.2075, 0.7003], ["O", 0.628, 0.6301, 0.4871], ["O", 0.8158, 0.7706, 0.6787], ["O", 0.1106, 0.1548, 0.5016], ["O", 0.0362, 0.6896, 0.6788], ["Zr", 0.1442, 0.5957, 0.8413], ["O", 0.4388, 0.5441, 0.5146], ["O", 0.9516, 0.5887, 0.5256], ["O", 0.6067, 0.1431, 0.9723], ["O", 0.3587, 0.6801, 0.5699], ["Zr", 0.5924, 0.5106, 0.7268], ["O", 0.3755, 0.8389, 0.905], ["N", 0.8859, 0.3734, 0.9635], ["O", 0.4464, 0.7252, 0.652], ["Zr", 0.6539, 0.008, 0.8288], ["O", 0.7545, 0.1576, 0.7758], ["Zr", 0.5412, 0.0241, 0.6293], ["N", 0.5938, 0.0772, 0.5055], ["O", 0.956, 0.4682, 0.6531], ["O", 0.8246, 0.0356, 0.7085], ["Zr", 0.7504, 0.888, 0.729], ["O", 0.7827, 0.5614, 0.8529], ["Zr", 0.1256, 0.2377, 0.5653], ["Zr", 0.5364, 0.9121, 0.923], ["Zr", 0.2749, 0.6973, 0.6266], ["Zr", 0.1984, 0.0097, 0.6487], ["O", 0.6583, 0.333, 0.737], ["Zr", 0.8009, 0.6537, 0.5534], ["Zr", 0.884, 0.5223, 0.7965], ["O", 0.629, 0.6318, 0.5832], ["O", 0.095, 0.1536, 0.6683], ["Zr", 0.8858, 0.1832, 0.8208], ["O", 0.7281, 0.9662, 0.943], ["O", 0.6816, 0.581, 0.6649], ["O", 0.84, 0.0032, 0.8433], ["O", 0.0848, 0.6321, 0.9795], ["N", 0.6015, 0.3301, 0.565], ["O", 0.9827, 0.6601, 0.8191], ["O", 0.1825, 0.2826, 0.9401], ["Zr", 0.9578, 0.8455, 0.8199], ["O", 0.7962, 0.1734, 0.5282], ["O", 0.9072, 0.6467, 0.6075], ["Zr", 0.4376, 0.7928, 0.7137], ["O", 0.3147, 0.6792, 0.8503], ["O", 0.7124, 0.3155, 0.6459], ["O", 0.8013, 0.8317, 0.5967], ["O", 0.5012, 0.4346, 0.6761], ["O", 0.0337, 0.1986, 0.782], ["O", 0.5273, 0.1389, 0.7911], ["O", 0.0522, 0.4427, 0.81], ["Zr", 0.6285, 0.2882, 0.8022], ["Zr", 0.5063, 0.7188, 0.5342], ["N", 0.5627, 0.7277, 0.9428], ["O", 0.203, 0.0373, 0.7214], ["O", 0.1414, 0.8049, 0.8171], ["O", 0.8686, 0.7856, 0.8856], ["O", 0.9541, 0.2476, 0.879], ["O", 0.1876, 0.346, 0.62], ["O", 0.8023, 0.5916, 0.9388], ["O", 0.9203, 0.9725, 0.5273], ["O", 0.1631, 0.839, 0.6209], ["O", 0.4354, 0.9161, 0.982], ["O", 0.0485, 0.9677, 0.8776], ["O", 0.6848, 0.3703, 0.9079], ["O", 0.0296, 0.9572, 0.771], ["O", 0.7282, 0.8033, 0.5181], ["Zr", 0.976, 0.6645, 0.9245], ["Zr", 0.4135, 0.5735, 0.8066], ["N", 0.4173, 0.8328, 0.4951], ["Zr", 0.2169, 0.9052, 0.7659], ["O", 0.6319, 0.9216, 0.7746], ["O", 0.0194, 0.9479, 0.6714], ["N", 0.4885, 0.651, 0.7512], ["Zr", 0.1141, 0.1558, 0.9056], ["O", 0.8409, 0.8032, 0.7749], ["O", 0.956, 0.8314, 0.9636], ["O", 0.2032, 0.6198, 0.4975]]}, "structure_after_r2scan": {"lattice_angstrom": [[11.336, 0.0, 0.0], [0.0, 11.336, 0.0], [0.0, 0.0, 30.338]], "sites_fractional": [["Ga", 0.0098, 0.026, 0.4795], ["Ga", 0.2354, 0.2326, 0.4709], ["Ga", 0.0491, 0.5543, 0.4749], ["Ga", 0.2819, 0.7496, 0.4669], ["Ga", 0.4918, 0.9684, 0.4695], ["Ga", 0.7129, 0.1725, 0.4761], ["Ga", 0.5179, 0.5179, 0.4606], ["Ga", 0.724, 0.7403, 0.4585], ["As", 0.1249, 0.3822, 0.4268], ["As", 0.3709, 0.1148, 0.4247], ["As", 0.1273, 0.8782, 0.4304], ["As", 0.3798, 0.6224, 0.413], ["As", 0.6292, 0.3548, 0.4293], ["As", 0.874, 0.1188, 0.4243], ["As", 0.6214, 0.8792, 0.4139], ["As", 0.8857, 0.6292, 0.4235], ["Ga", 0.9984, 0.2544, 0.3774], ["Ga", 0.2449, 0.9962, 0.3764], ["Ga", 0.0041, 0.7577, 0.3763], ["Ga", 0.2468, 0.4948, 0.3734], ["Ga", 0.4972, 0.2472, 0.3773], ["Ga", 0.7558, 0.0021, 0.3726], ["Ga", 0.5004, 0.7501, 0.3699], ["Ga", 0.7533, 0.4946, 0.378], ["As", 0.125, 0.125, 0.327], ["As", 0.375, 0.375, 0.327], ["As", 0.125, 0.625, 0.327], ["As", 0.375, 0.875, 0.327], ["As", 0.625, 0.125, 0.327], ["As", 0.875, 0.375, 0.327], ["As", 0.625, 0.625, 0.327], ["As", 0.875, 0.875, 0.327], ["Ga", 0.0, 0.0, 0.2803], ["Ga", 0.25, 0.25, 0.2803], ["Ga", 0.0, 0.5, 0.2803], ["Ga", 0.25, 0.75, 0.2803], ["Ga", 0.5, 0.0, 0.2803], ["Ga", 0.75, 0.25, 0.2803], ["Ga", 0.5, 0.5, 0.2803], ["Ga", 0.75, 0.75, 0.2803], ["As", 0.125, 0.375, 0.2335], ["As", 0.375, 0.125, 0.2335], ["As", 0.125, 0.875, 0.2335], ["As", 0.375, 0.625, 0.2335], ["As", 0.625, 0.375, 0.2335], ["As", 0.875, 0.125, 0.2335], ["As", 0.625, 0.875, 0.2335], ["As", 0.875, 0.625, 0.2335], ["Ga", 0.0, 0.25, 0.1868], ["Ga", 0.25, 0.0, 0.1868], ["Ga", 0.0, 0.75, 0.1868], ["Ga", 0.25, 0.5, 0.1868], ["Ga", 0.5, 0.25, 0.1868], ["Ga", 0.75, 0.0, 0.1868], ["Ga", 0.5, 0.75, 0.1868], ["Ga", 0.75, 0.5, 0.1868], ["As", 0.125, 0.125, 0.1401], ["As", 0.375, 0.375, 0.1401], ["As", 0.125, 0.625, 0.1401], ["As", 0.375, 0.875, 0.1401], ["As", 0.625, 0.125, 0.1401], ["As", 0.875, 0.375, 0.1401], ["As", 0.625, 0.625, 0.1401], ["As", 0.875, 0.875, 0.1401], ["Ga", 0.001, 0.0011, 0.0923], ["Ga", 0.2429, 0.2563, 0.0905], ["Ga", 0.0059, 0.4919, 0.0914], ["Ga", 0.2544, 0.7494, 0.0932], ["Ga", 0.4966, 0.001, 0.0931], ["Ga", 0.7447, 0.2562, 0.0923], ["Ga", 0.4983, 0.5027, 0.0906], ["Ga", 0.7511, 0.7488, 0.095], ["As", 0.1168, 0.3658, 0.0375], ["As", 0.3677, 0.1249, 0.0448], ["As", 0.1463, 0.8895, 0.0455], ["As", 0.3644, 0.622, 0.0415], ["As", 0.6306, 0.3883, 0.0405], ["As", 0.8614, 0.1197, 0.0462], ["As", 0.6273, 0.8738, 0.0487], ["As", 0.8729, 0.6214, 0.049], ["Ga", 0.9587, 0.2384, 0.9915], ["Ga", 0.2891, 0.9828, 0.9892], ["Ga", 0.0182, 0.7472, 0.0151], ["Ga", 0.2173, 0.5185, 0.9885], ["Ga", 0.5027, 0.2449, 0.0034], ["Ga", 0.7096, 0.0257, 0.9997], ["Ga", 0.5026, 0.7529, 0.0024], ["Ga", 0.797, 0.48, 0.9923], ["O", 0.6359, 0.8348, 0.8683], ["Zr", 0.0425, 0.3072, 0.6702], ["O", 0.4469, 0.1056, 0.5904], ["Zr", 0.4871, 0.2039, 0.5408], ["N", 0.9701, 0.2781, 0.5934], ["Zr", 0.6909, 0.6648, 0.8884], ["O", 0.2635, 0.5553, 0.6728], ["Zr", 0.0049, 0.0654, 0.7214], ["O", 0.1246, 0.4012, 0.5379], ["O", 0.6926, 0.1657, 0.8562], ["O", 0.4635, 0.2668, 0.8623], ["Zr", 0.8582, 0.393, 0.8969], ["Zr", 0.8639, 0.5748, 0.6868], ["O", 0.3947, 0.9213, 0.7531], ["Zr", 0.9752, 0.793, 0.6372], ["Zr", 0.5866, 0.2174, 0.9097], ["Zr", 0.2119, 0.8636, 0.8785], ["O", 0.9126, 0.2277, 0.7079], ["N", 0.2189, 0.2051, 0.8561], ["Zr", 0.9962, 0.471, 0.5823], ["O", 0.8079, 0.4521, 0.5699], ["O", 0.2331, 0.5729, 0.7792], ["Zr", 0.7817, 0.274, 0.5839], ["O", 0.3513, 0.2067, 0.6804], ["Zr", 0.7557, 0.9705, 0.5488], ["Zr", 0.6499, 0.7409, 0.6359], ["O", 0.9676, 0.0925, 0.9502], ["Zr", 0.5665, 0.4532, 0.6129], ["Zr", 0.3135, 0.3738, 0.6651], ["O", 0.2245, 0.0023, 0.9325], ["O", 0.573, 0.0933, 0.6914], ["O", 0.1211, 0.7123, 0.8948], ["Zr", 0.4037, 0.0906, 0.7233], ["O", 0.1595, 0.5728, 0.5922], ["O", 0.3248, 0.2804, 0.5216], ["O", 0.5646, 0.8548, 0.5909], ["O", 0.5204, 0.4207, 0.7886], ["O", 0.9722, 0.5159, 0.7356], ["O", 0.0122, 0.506, 0.8914], ["N", 0.3002, 0.5081, 0.934], ["Zr", 0.3087, 0.34, 0.9033], ["O", 0.2845, 0.9619, 0.8292], ["Zr", 0.8958, 0.94, 0.9206], ["N", 0.1717, 0.3747, 0.7163], ["O", 0.7045, 0.0589, 0.6046], ["O", 0.5993, 0.8513, 0.6854], ["O", 0.5296, 0.59, 0.8635], ["O", 0.2758, 0.429, 0.84], ["Zr", 0.2787, 0.5035, 0.5456], ["Zr", 0.3713, 0.1212, 0.8331], ["O", 0.3135, 0.1893, 0.7741], ["O", 0.1852, 0.0751, 0.5931], ["Zr", 0.1463, 0.5635, 0.7224], ["O", 0.2515, 0.7599, 0.7212], ["Zr", 0.4067, 0.6409, 0.9088], ["O", 0.7574, 0.541, 0.7449], ["O", 0.8102, 0.34, 0.8179], ["O", 0.511, 0.0351, 0.8788], ["Zr", 0.1701, 0.2993, 0.7949], ["O", 0.4422, 0.2816, 0.947], ["O", 0.3768, 0.9645, 0.6646], ["O", 0.3883, 0.4544, 0.6009], ["Zr", 0.7329, 0.1875, 0.7017], ["O", 0.6246, 0.6276, 0.4848], ["O", 0.809, 0.7536, 0.678], ["O", 0.1127, 0.1476, 0.501], ["O", 0.0268, 0.6752, 0.6817], ["Zr", 0.1417, 0.5789, 0.8421], ["O", 0.4356, 0.5407, 0.5132], ["O", 0.9512, 0.5812, 0.524], ["O", 0.6101, 0.1395, 0.9737], ["O", 0.3526, 0.6791, 0.5673], ["Zr", 0.5895, 0.492, 0.7266], ["O", 0.3729, 0.8215, 0.9051], ["N", 0.885, 0.3629, 0.9634], ["O", 0.4481, 0.7056, 0.6517], ["Zr", 0.6523, 0.9928, 0.829], ["O", 0.7508, 0.1386, 0.7774], ["Zr", 0.5388, 0.0075, 0.63], ["N", 0.5953, 0.0688, 0.5046], ["O", 0.954, 0.455, 0.651], ["O", 0.824, 0.0176, 0.7092], ["Zr", 0.7477, 0.8711, 0.7292], ["O", 0.7828, 0.5476, 0.8522], ["Zr", 0.1248, 0.2246, 0.5665], ["Zr", 0.5353, 0.8948, 0.9229], ["Zr", 0.2743, 0.6822, 0.6257], ["Zr", 0.1958, 0.9943, 0.6493], ["O", 0.6566, 0.3159, 0.7377], ["Zr", 0.8024, 0.6468, 0.5539], ["Zr", 0.8822, 0.5048, 0.7953], ["O", 0.6281, 0.62, 0.5812], ["O", 0.0929, 0.139, 0.6695], ["Zr", 0.8821, 0.1679, 0.8221], ["O", 0.7238, 0.9561, 0.9427], ["O", 0.6753, 0.5641, 0.6634], ["O", 0.8374, 0.9878, 0.844], ["O", 0.0852, 0.6235, 0.98], ["N", 0.5939, 0.322, 0.5687], ["O", 0.9839, 0.6431, 0.8162], ["O", 0.1818, 0.2647, 0.9411], ["Zr", 0.9567, 0.8278, 0.82], ["O", 0.7913, 0.168, 0.5304], ["O", 0.9093, 0.6338, 0.6069], ["Zr", 0.4341, 0.7768, 0.714], ["O", 0.3136, 0.6591, 0.8509], ["O", 0.7242, 0.2903, 0.6479], ["O", 0.8021, 0.8177, 0.5958], ["O", 0.4944, 0.419, 0.676], ["O", 0.0309, 0.1804, 0.784], ["O", 0.5239, 0.123, 0.7918], ["O", 0.0492, 0.4256, 0.8104], ["Zr", 0.6255, 0.2728, 0.8026], ["Zr", 0.5033, 0.7161, 0.5341], ["N", 0.5617, 0.7126, 0.9429], ["O", 0.2017, 0.0212, 0.7222], ["O", 0.1414, 0.7898, 0.8181], ["O", 0.8707, 0.7714, 0.885], ["O", 0.9511, 0.2357, 0.8795], ["O", 0.1858, 0.3268, 0.6226], ["O", 0.8015, 0.577, 0.9378], ["O", 0.9172, 0.9668, 0.5245], ["O", 0.1599, 0.8214, 0.6226], ["O", 0.4353, 0.9065, 0.9812], ["O", 0.047, 0.9563, 0.8782], ["O", 0.6835, 0.3566, 0.9071], ["O", 0.03, 0.9394, 0.7715], ["O", 0.7274, 0.7966, 0.5179], ["Zr", 0.9756, 0.6523, 0.9258], ["Zr", 0.4098, 0.5562, 0.8065], ["N", 0.4183, 0.8291, 0.4933], ["Zr", 0.2156, 0.8889, 0.7672], ["O", 0.6302, 0.9063, 0.7748], ["O", 0.0175, 0.9344, 0.6718], ["N", 0.4852, 0.633, 0.7508], ["Zr", 0.1091, 0.1391, 0.9066], ["O", 0.8411, 0.7881, 0.7745], ["O", 0.9522, 0.8195, 0.9636], ["O", 0.1949, 0.6177, 0.4944]]}, "definitions": "The barrier for holes is the channel's valence edge less the insulator's, and that for electrons is the insulator's conduction edge less the channel's. By our own rule, the glass's valence edge passes over one filled level for every 20 anions, which in oxides usually puts it 0.2 to 0.7 eV under the highest, and with nitrogen can put it further. Its conduction edge passes over up to as many empty levels that are spread over fewer than ten atoms.", "run_times": ["r²SCAN and HSE06 on the channel's crystal in our DFT code (8 atoms): 46 s on 16 vCPUs (Intel Xeon).", "melt, quench and vibrations of the glass with PET-MAD, 6 runs (99 atoms): 1,173 to 2,043 s each on 4 vCPUs (AMD EPYC, Intel Xeon).", "r²SCAN relaxation of the glass in our DFT code, 6 runs (99 atoms): 108 to 392 s each on 16 vCPUs (AMD EPYC).", "levels of the glass in our DFT code, once with HSE06 and twice with dielectric-dependent PBE0, 6 runs (99 atoms): 217 to 528 s each on 16 vCPUs (AMD EPYC, Intel Xeon).", "melt and quench of the insulator on the channel with PET-MAD, 10 runs (227 atoms): 546 to 1,511 s each on 16 vCPUs (AMD EPYC, Intel Xeon).", "r²SCAN relaxation of the stack in our DFT code, 10 runs (227 atoms): 198 to 579 s each on 16 vCPUs (AMD EPYC, Intel Xeon)."]}